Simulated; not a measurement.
{"formula": "KNiPaTe3", "space_group": "P2_1/m", "property": "orbital make-up of the electronic states", "method": {"name": "r²SCAN+rVV10, with Löwdin's projections of the states", "program": "our DFT code", "known_error": "In our tests on 61 crystals, our DFT code and VASP agreed within 0.05 eV on a centre and 1 point on a share nine times in ten, but another choice of orbitals often changes a share by 10 to 60% of itself, and typically moves a centre by 0.1 eV, or by 0.3 for an early metal's d and 0.7 for a metal's p."}, "notes": ["Our DFT code projects the states on free atoms' orbitals, made orthogonal by Löwdin's method, and our own script averages over energy, so counts and shares are approximate.", "A shell's centre is the mean energy of the middle 80% of its filled states, over all its element's atoms, and its marks are the means around their 10% and 90% points. Its count includes its share of the bonds, so a formally empty shell has one too.", "Energies are from the Fermi level, and states are counted down to −12 eV, or −17 for K 3p, Pa 6d, Te 5s and Te 5p. A shell may have gaps between its marks, so its centre is a mean and needn't be a level. Weight in a distant band can pull a mark far out, and the centre too.", "In reality the 5f states of Pa are much changed by spin–orbit coupling and by correlation, which are left out, so their figures are only a rough guide.", "Densities of states are of both spins, and are converged to about 5%, except beside narrow peaks and in dips. Those at the Fermi level are averaged over about 0.1 eV, so beside a steep edge they take in its tail.", "The empty d shell of K isn't projected on, though those of Ca, Sr and Ba are. So the other atoms' figures take in part of that weight, and can read up to about a fifth higher than they would beside one of those three.", "The rest of the states lies in shells that aren't named, such as most elements' outer s, or in no orbital, as between the atoms. Most metals' empty p shells aren't projected on, so their neighbours' counts and shares take in part of that weight.", "The d shell of Pa is wide enough to take in part of the neighbours' states, so its weight in the filled states and at the Fermi level can be too high.", "These states are calculated without spin–orbit coupling, which would split Te 5p.", "The remaining notes are on the crystal's structure and ground state.", "Few compounds of Pa have been made, so a missing competing phase is likelier than usual.", "A partly filled 5f shell has several states in r²SCAN, and a calculation can end in one that is up to 0.1 eV per atom above the lowest, with another gap and another ranking of the magnetic orders. In our tests, r²SCAN's volumes for metals with moments on uranium, plutonium or americium ran from 6% too small to 15% too large.", "The ground state's moments on protactinium are the spins alone, without the orbital moments that spin–orbit coupling brings. The real moments on protactinium, and their order, may be quite different, and in many such metals they vanish.", "DFT can miss strong correlation in the 5f bands of protactinium, so the real states at the Fermi level may be quite different."], "caution": "The crystal's structure or ground state is in some doubt; see the notes after the results.", "structure": {"cell": {"a": 9.59, "b": 4.145, "c": 10.261, "beta": 111.69}, "sites": [["K", "2e", 0.2256, 0.25, 0.2641], ["Ni", "2e", 0.1104, 0.25, 0.6362], ["Pa", "2e", 0.7028, 0.25, 0.1715], ["Te", "2e", 0.0894, 0.25, 0.8744], ["Te", "2e", 0.5433, 0.25, 0.8427], ["Te", "2e", 0.8165, 0.25, 0.4778]], "relaxed_in": "r²SCAN+rVV10", "starting_structure": "a calculated one from the Alexandria database"}, "values": {"filled_shells": {"K 3p": {"electrons_per_atom": 6.0, "centre_eV": -14.98, "lower_mark_eV": -15.0, "upper_mark_eV": -14.9}, "Ni 3d": {"electrons_per_atom": 8.9, "centre_eV": -1.69, "lower_mark_eV": -3.3, "upper_mark_eV": -0.7}, "Pa 6d": {"electrons_per_atom": 3.0, "centre_eV": null, "lower_mark_eV": null, "upper_mark_eV": -1.1}, "Pa 5f": {"electrons_per_atom": 1.7, "centre_eV": -1.59, "lower_mark_eV": -3.4, "upper_mark_eV": -0.3}, "Te 5s": {"electrons_per_atom": 1.7, "centre_eV": -11.39, "lower_mark_eV": -11.9, "upper_mark_eV": -9.5}, "Te 5p": {"electrons_per_atom": 4.4, "centre_eV": -3.08, "lower_mark_eV": -4.6, "upper_mark_eV": -1.4}}, "states_at_the_fermi_level_per_eV_per_atom": 0.33, "mean_states_per_eV_per_atom_in_ranges_from_the_fermi_level": {"−1.5 to 0 eV": 0.81, "−0.3 to 0 eV": 0.17, "0 to 0.3 eV": 0.72, "0 to 1.5 eV": 1.6}, "shares_at_the_fermi_level_percent": {"Pa 5f": 65, "Pa 6d": 12, "Ni 3d": 11, "Te 5p": 9, "the rest": 2}, "states_at_the_fermi_level_per_eV_per_atom_of_its_element": {"Ni 3d": 0.21, "Pa 6d": 0.24, "Pa 5f": 1.28, "Te 5s": 0.002, "Te 5p": 0.057}}, "ground_state": {"method": "r²SCAN+rVV10", "program": "our DFT code", "energy_above_hull_meV_per_atom": 60, "magnetic_order": "ferrimagnetic", "kind_of_order_is_decided_in_this_method": false}, "notes_on_the_results": {"notes": ["Part of Pa 6d lies far down, among the s bands, which pull its lower mark down to −10.4 eV, and can pull its centre too, which comes out at −3.77 eV, so neither is given as a value.", "Within 1.5 eV of the Fermi level the density of states, per eV and atom and averaged over about 0.1 eV, is highest (2.88) at +0.65 eV. It stays above half of that from +0.28 to +1.08 eV. Within 1.5 eV of the Fermi level it is lowest (0.13) at −0.25 eV.", "The remaining notes are on the crystal's structure and ground state.", "DFT often gives a metal weak moments that the real one lacks, so this one's may not be real.", "Spin–orbit coupling takes the ground state's density of states at the Fermi level from 0.33 to 0.49 per eV per atom.", "Spin–orbit coupling takes the ground state's largest spin moment from 0.32 to 0.20 μB."]}, "run_times": {"this_property": ["Our DFT code, r²SCAN+rVV10 single point with density of states (12 atoms, 144 k-points, 896-point k-mesh for the density of states, spin-polarised): 3.7 min on 16 vCPUs (Intel Xeon)."]}}